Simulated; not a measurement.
{"formula": "CsTbCdSe3", "space_group": "Cmcm", "property": "relaxed structure and ground state", "method": {"name": "PBE+D3", "program": "our DFT code", "in_general": "The crystal is relaxed with density functional theory in our DFT code, a plane-wave PAW code, using PBE+D3, with spin. That is PBE, a GGA functional, with the D3(BJ) correction for dispersion forces. DFT starts from a learned potential's guess (PET-MAD or PET-OMat) where that lies near the starting structure, and from the starting structure too where the guess goes far. A few collinear magnetic orders are tried wherever a moment survives, and the relaxation keeps the starting symmetry unless such an order lowers it. All this is at 0 K, for perfectly ordered crystals, without zero-point energy, spin–orbit coupling or a Hubbard U.", "caveats": ["Holding 4f in the core can leave false steps in formation energy against La and Lu, which keep it in the valence. We haven't measured them in PBE+D3. A frozen 4f shell overstates the lanthanides' contraction. In our r²SCAN tests against measured cells, insulators' volumes were typically 2% too large with Pr or Nd and 1 to 2% too small with Dy to Tm, against 0.5% too large with Y, La or Lu.", "Our PAW files hold the 4f electrons of Tb in the core, as those of a trivalent ion, so its 4f moments and levels are left out unless a method treats that shell by name."]}, "notes": ["Tb is calculated as trivalent, with its 4f electrons held in the core, so their moment and levels are left out. Its PAW file is pslibrary's, regenerated by Quantum ESPRESSO 7.5's atomic code with an added f projector that was set by agreement with VASP.", "Holding 4f in the core can leave false steps in formation energy against La and Lu, which keep it in the valence. We haven't measured them in PBE+D3. A frozen 4f shell overstates the lanthanides' contraction. In our r²SCAN tests against measured cells, insulators' volumes were typically 2% too large with Pr or Nd and 1 to 2% too small with Dy to Tm, against 0.5% too large with Y, La or Lu."], "structure": {"cell": {"a": 4.242, "b": 15.871, "c": 11.052}, "sites": [["Cs", "4c", 0, 0.2558, 0.25], ["Tb", "4a", 0, 0, 0], ["Cd", "4c", 0, 0.5414, 0.25], ["Se", "4c", 0, 0.9381, 0.25], ["Se", "8f", 0, 0.3785, 0.5443]], "relaxed_in": "PBE+D3", "starting_structure": "a measured one from the Crystallography Open Database", "before_relaxation": {"space_group": "Cmcm", "cell": {"a": 4.261, "b": 15.832, "c": 11.11}, "sites": [["Cs", "4c", 0, 0.2574, 0.25], ["Tb", "4a", 0, 0, 0], ["Cd", "4c", 0, 0.5416, 0.25], ["Se", "4c", 0, 0.9402, 0.25], ["Se", "8f", 0, 0.3793, 0.546]]}}, "values": {"volume_Å3_per_atom": 31.0, "density_g_per_cm3": 5.72, "formation_energy_eV_per_atom": -1.372, "band_gap_eV": 2.12, "least_direct_gap_eV": 2.12, "magnetic_order_without_4f_moments": "none"}, "measured": ["Measured at 153 K: a = 4.261 Å, b = 15.832 Å and c = 11.110 Å (Mitchell et al., Inorganic Chemistry, 2003; COD 4313793). The relaxed volume is 0.7% smaller. In the measured cell, the relaxed fractional coordinates put every atom within 0.04 Å of its measured place."], "notes_on_the_results": {"notes": ["Relaxed CsTbCdSe₃: space group Cmcm, 12 atoms in the primitive cell, 31.00 Å³ per atom, 5.72 g/cm³", "Neighbours: Cs has 8 Se (2 at 3.59, 4 at 3.77 and 2 at 3.79 Å). Tb has 6 Se (4 at 2.91 and 2 at 2.93 Å) [TbSe₆ octahedron, angles 86 to 94°]. Cd has 4 Se (2 at 2.60 and 2 at 2.68 Å) [CdSe₄ tetrahedron, angles 105 to 122°]. Se1 has 2 Cd at 2.68 Å, 2 Tb at 2.93 Å and 2 Cs at 3.59 Å. Se2 has 1 Cd at 2.60 Å, 2 Tb at 2.91 Å and 3 Cs (2 at 3.77 and 1 at 3.79 Å). The shortest Tb–Cd distance is 3.54 Å.", "Formation energy: −1.372 eV per atom, from bcc Cs (space group Im-3m), hcp Tb (space group P6_3/mmc), hcp Cd (space group P6_3/mmc) and trigonal Se (space group P3_121).", "Magnetism: no moments survive from a start with parallel spins. Tb's 4f moment is left out, since its 4f electrons are held in the core.", "Band gap (PBE+D3): 2.12 eV, direct, at Γ."]}, "run_times": {"this_calculation": ["Our DFT code, PBE+D3 single point, 2 runs (12 atoms): 14 s (120 k-points) and 20 s (24 k-points, spin-polarised) on 4 vCPUs (AMD EPYC).", "Our DFT code, PBE+D3 relaxation (12 atoms, 24 k-points, 7 steps): 46 s on 4 vCPUs (AMD EPYC).", "Our DFT code, PBE+D3 single point with band energies, 2 runs (12 atoms, 24 k-points): 11 s (bands at 4 k-points) and 23 s (bands at 49 k-points) on 4 vCPUs (AMD EPYC).", "s-dftd3, D3 dispersion energies at several volumes (12 atoms): 1 s on 4 vCPUs (AMD EPYC).", "Together these used 7.7 vCPU-minutes."]}}